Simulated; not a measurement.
{"fragment": "H", "formula": "H", "face": "TaSi₂(10-12)", "about": "Part of a network of reactions for the thermal atomic layer deposition of TaSi2 on itself. The slab was cut from the crystal at rev-vdW-DF2's lattice (a = 4.800, c = 6.586 Å), and is 7.6 Å thick, with its lowest 52% of atoms held and Si outermost. In rev-vdW-DF2 it had the lowest surface energy of 24 endings of 6 low-index faces that aren't polar, each in its smallest cell, at chemical potentials midway between those of the film's equilibria with its two neighbouring solids. In rev-vdW-DF2's tests of this slab with Cl, CO and an adatom, a finer k-mesh than the energies' moved an energy of adsorption by up to 0.009 eV (0.6%), a wider cell (where the site was the same) by 0.01 eV (0.7%), and more held layers by 0.06 eV (3.8%), where the percentages are of those energies' mean size.", "method": "Plane-wave PAW DFT. rev-vdW-DF2 made the structures and vibrations, from starts that learned potentials proposed, and r²SCAN+rVV10, optB88-vdW and RPBE are single points on those structures. optB88-vdW is close kin to rev-vdW-DF2, so their agreement shows little, and RPBE has no dispersion, so it binds large fragments too weakly. A star marks what is adsorbed. Each fragment is alone in its cell on a clean face, where a film that grows is crowded and rough. Energies are electronic, with no zero-point energy unless they say so. The slab is Ta27Si60, with its lowest 45 atoms held, in a cell of 1.53 nm² by 22.5 Å, with a dipole correction. Its k-mesh is 2×2 shifted for structures and 3×3 shifted for energies, which are extrapolated from a Gaussian smearing of 0.2 eV. Each energy had a search for lower electronic states. rev-vdW-DF2's also tested for a magnet, and the other methods have spin only where it found one. Free molecules and solids were relaxed in rev-vdW-DF2 too, in cells and meshes of their own, and each method has one cutoff for them and the slab. Atoms count as bonded within 1.22 times the sum of their covalent radii plus 0.1 Å, and hollows of different stacking aren't told apart. Wavenumbers are with the slab held still, so by the reduced mass the stretch of a bond to one of its atoms is too low, by up to about half where that atom is much the lighter.", "search": "The learned potential PET-MAD relaxed 32 starts, which were made by docking it at random sites. Another learned potential relaxed 48 more starts. DFT relaxed 5 of the proposed structures.", "known_errors": ["Against 9 binding energies of H, O and small molecules on Ru, Rh and Ir, derived from measurements, the mean absolute error was 0.33 eV (29% of the mean size) in rev-vdW-DF2, 0.49 (43%) in r²SCAN+rVV10, 0.33 (29%) in optB88-vdW and 0.29 (25%) in RPBE. In rev-vdW-DF2, all of them were too strong. RPBE's error is mostly that of NH₃ and two alkanes, which it binds too weakly or not at all. In rev-vdW-DF2, 7 differences between them of over 0.2 eV (0.61 on average) were 25% off, and 100% had the right sign. So rev-vdW-DF2 missed our pass mark (0.2 eV and 25%, with differences under 50% off and 85% right in sign). Trends between faces are barely tested. No measured case had a halogen, a precursor or a large ligand, or was on Mo or a compound.", "A random 75 early fragments were searched again, about three times as hard and from another seed. In rev-vdW-DF2 that found a state over 0.1 eV lower (3% of a mean formation energy) in 6 of them, by at most 0.8 eV. The larger ones among them had had about 50 to 65 starts on PET-MAD, where later ones have 112."], "formation_energy_eV": {"reaction": "0.5 H2(g) → H*", "rev-vdW-DF2": -0.36, "r²SCAN+rVV10": -0.46, "optB88-vdW": -0.33, "RPBE": -0.22, "range": "0.24 eV, 70% of their mean size (0.13 eV without RPBE)", "signs": "agree"}, "in_rev-vdW-DF2": {"bonded": "H to 1 Si and 1 Ta", "bonds_to_the_slab_Å": {"H1–Si(s)": [1.64], "H1–Ta(s)": [2.03]}, "bader_charge_e": -0.58, "work_function_eV": {"clean": 4.94, "with_it": 4.87}, "d_band_centre_of_the_bonded_atoms_when_clean_eV": 0.62, "largest_move_of_a_slab_atom_Å": 0.15, "wavenumbers_cm-1": "531 979 1371", "poses_and_their_eV_above_it_on_the_structures_mesh": [["H to 1 Si and 1 Ta", 0.0], ["H to 1 Si and 1 Ta", 0.23], ["H to 2 Ta", 0.24], ["H to 1 Si", 0.37]], "structure_Å": "H1 0.00 0.00 0.78; Ta(s) 1.24 0.37 -0.78; Si(s) -1.09 -0.85 -0.11"}, "run_times": ["a search for a fragment's poses with the learned potential PET-MAD (88 atoms): 62 s on 16 vCPUs (AMD EPYC).", "relaxations with a learned potential, and not DFT (88 atoms): 4 s on one shared H100.", "rev-vdW-DF2 relaxation of a slab, 6 runs (87 to 88 atoms): 36 to 89 s each on 16 vCPUs (AMD EPYC).", "rev-vdW-DF2 single point on a slab, with a search for lower electronic states, 3 runs (87 to 88 atoms): 24 to 279 s each on 16 vCPUs (AMD EPYC).", "r²SCAN+rVV10 single point on a slab, with a search for lower electronic states, 2 runs (87 to 88 atoms): 109 to 190 s each on 16 vCPUs (AMD EPYC).", "optB88-vdW single point on a slab, with a search for lower electronic states, 2 runs (87 to 88 atoms): 45 to 47 s each on 16 vCPUs (AMD EPYC).", "RPBE single point on a slab, with a search for lower electronic states, 2 runs (87 to 88 atoms): 39 to 49 s each on 16 vCPUs (AMD EPYC).", "rev-vdW-DF2 force constants of an adsorbate by finite differences in the DFT code (88 atoms): 105 s on 16 vCPUs (AMD EPYC)."]}